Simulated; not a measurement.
{"formula": "FeNi5Zn2", "space_group": "I4/mmm", "property": "magnetocrystalline anisotropy and orbital moments", "method": {"name": "r²SCAN with spin–orbit coupling, in the projected form, by second variation, summed by tetrahedra", "program": "dft", "known_error": "On 20 ferromagnetic metals in our tests, given their measured structures and orders, it had the measured easy direction for 16 and the anisotropy constant within a factor of two for 10, but another order can reverse its sign. r²SCAN has no unique form for spins that can tilt. On 60 random magnets with small cells, in the DFT code but with smearing, older PAW data and coarser k-meshes, the spin–orbit part in its multicollinear form, which we trust less, differed from the projected form's by a median of 21%, and had the other sign for 6. In the projected form, second variation came within 10% of self-consistent runs for 56 of the 58 of those that had both."}, "notes": ["The anisotropy is for 0 K, and includes the dipolar energy. We haven't tested the orbital moments against measurements.", "The remaining notes are on the crystal's structure and ground state.", "r²SCAN puts the magnetic metals Cr, Fe and Co too low in energy beside many of their compounds, so one that has been made can seem unstable, most of all where that element is among its competing phases.", "r²SCAN can give a metal moments that are too large, or that the real one lacks, and can choose the wrong order."], "values": {"anisotropy_constant_MJ_per_m3": -0.37, "anisotropy_energy_meV_per_magnetic_atom": -0.035, "easy_plane_at_right_angles_to": "c", "direction_is_clear_of_the_k_point_error": true, "orbital_moments_μB": {"spins along c": {"Fe": 0.056, "Ni1": 0.05, "Ni2": 0.034}, "spins along a": {"Fe": 0.05, "Ni1": 0.052, "Ni2": 0.032}}}, "structure": {"cell": {"a": 3.632, "c": 13.642}, "sites": [["Fe", "2a", 0, 0, 0], ["Ni", "2b", 0, 0, 0.5], ["Ni", "8g", 0, 0.5, 0.1214], ["Zn", "4e", 0, 0, 0.2503]], "relaxed_in": "r²SCAN", "starting_structure": "a calculated one from the Alexandria database"}, "ground_state": {"method": "r²SCAN", "program": "dft", "energy_above_hull_meV_per_atom": 30, "magnetic_order": "antiferromagnetic"}, "notes_on_the_results": {"notes": ["In the calculated order, spins are parallel out to 3.31 Å, and opposed in all of the Ni2–Ni2 pairs at 3.51 Å and in none of the Fe–Fe pairs at 3.63 Å. An element's sites are numbered as they come in the structure. The real crystal's pattern can be another.", "Spin–orbit coupling is added to the collinear state by second variation. In r²SCAN the spin moments within atomic spheres are Fe ±3.16, Ni1 ±0.90, Ni2 ±0.57 μB. The magnetic atoms are taken to be those of Fe, Ni1 and Ni2.", "The spins lie in the plane at right angles to c. Along c they cost 0.0348 meV per magnetic atom more, so K = −0.372 MJ/m³, to within about 0.017 from the k-points and how they are summed.", "In meV per magnetic atom, the energy along a less that along c is made of −0.0009 from spin–orbit coupling in second variation with smearing, +0.0001 from removing the smearing and −0.0340 from the dipolar fields between the atoms (without a sample's shape). Half the change in each element's spin–orbit energy is Fe −0.0015, Ni −0.0029, Zn +0.0032. That splits what two elements cause together equally between them, and would add up to the first part if second order were exact.", "Orbital moments are means over a site's atoms, projected on orthogonalised (Löwdin) atomic orbitals, in second variation, and positive where parallel to the atom's spin.", "The dipolar part is summed over the spin density of the run without spin–orbit coupling. It leaves out each atom's field on itself, taking an atom to be all the points that lie nearest to it. With touching spheres as the atoms, it would be −0.0339 meV per magnetic atom, in place of −0.0340.", "In its projected form, r²SCAN sees the spin density only along the direction that is being tested, so a tilt of the spins away from that direction has no exchange field.", "The finest k-mesh has 1,600 points. The directions' energies are summed on it by tetrahedra, which have no smearing but converge more slowly with the k-mesh. The density, the spin and orbital moments and the elements' shares have a Gaussian smearing of 0.1 eV. The PAW data and the cutoff, of 561 eV, are the defaults of the DFT code."]}, "run_times": {"this_property": ["r²SCAN single point (16 atoms, 200 k-points, spin-polarised): 28 s on 4 vCPUs (Intel Xeon).", "NumPy and SciPy, dipolar sum over the spin density: 9 s on 4 vCPUs (Intel Xeon).", "r²SCAN single point with force-theorem magnetic anisotropy, continued from the converged state (16 atoms, 200 k-points, 1,600-point k-mesh for the non-self-consistent bands, spin-polarised): 8.0 min on 4 vCPUs (Intel Xeon).", "Together these used 35 vCPU-minutes."]}}